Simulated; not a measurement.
{"material": "bilayer AlGeTe₃", "family": "van der Waals bilayers", "design": {"layer": "AlGeTe3"}, "joint": "bilayer AlGeTe₃", "method": "Two layers in vacuum, at 0 K, with their atoms and lattice relaxed in r²SCAN+rVV10 (PAW, 500 eV, and 700 eV for the lattice). They are also pressed up to 1.2 Å closer and relaxed again, and the lower minimum is kept. Stiffnesses are those between the layers' centres of mass, with each plane of atoms free to move as a whole, and that for shear is the mean of two directions. The parted layers keep the joint's lattice. Where a crystal has two unlike gaps that alternate, only one is calculated. Band gaps are found on a k-mesh, where any spin–orbit shift is r²SCAN's, and any shift to HSE06 is interpolated from a mesh that may be coarser. Energies and forces have no spin–orbit coupling or dipole correction. No other stacking, magnetic order or charge-density wave is sought.", "check_against_measurements": {"summary": "Against the shear modes of few-layer graphene, hBN and 18 stacks of chalcogenides, measured by Raman scattering or pump and probe, the mean shear stiffness was 38% off in a change between two of them, and it met the check's bar only without Bi₂Te₃ (Zhao et al., 2014), which had been set aside beforehand. It was too low in every case, and by 26 to 62% in the tellurides, among them MnBi₂Te₄ (Bartram et al., 2022), the only magnet or ternary, and one crystal's softer direction was threefold off (Froehlicher et al., 2017). Against breathing modes the normal stiffness was too low in 17 of 20 crystals, and most of its error is from Bi₂Te₃ and MnBi₂Te₄, whose measurements others contradict. The gap was 0.15 Å wider on average than 26 bulk crystals' (Crystallography Open Database), or 0.08 Å without the four whose outermost atoms are pnictogens. The work of separation missed its bar, and at 0.19 J/m² off in a change did no better than predicting none.", "properties": {"shear stiffness": {"bar": "met", "least_change_taken_as_resolved": "40%"}, "normal stiffness": {"bar": "missed, with an error in a change of 76% on all 20 crystals, against a bar of 28%, and 104% for predicting no change", "least_change_taken_as_resolved": "80%"}, "gap between the layers": {"bar": "missed, with an error in a change of 0.33 Å, against a bar of 0.15, and 0.64 for predicting no change", "least_change_taken_as_resolved": "0.35 Å"}}, "failed": {"work of separation": "an error in a change of 0.19 J/m², against a bar of 0.10 and 0.19 for predicting no change"}}, "start": "The layers began as they lie in a library's structure of the crystal, which a learned potential had relaxed. The library doesn't list that structure as measured. Their gap began at 4.00 Å. Once relaxed, they were pressed 1.2 Å closer and relaxed again, which led to the same energy, within 0.002 J/m².", "spins": "The calculation has no spin polarisation.", "k_mesh": [9, 9], "values": {"normal_stiffness_GPa_per_nm": 39.3, "breathing_mode_per_cm": 24.0, "breathing_mode_share_of_rigid_motion": 1.0, "shear_stiffness_GPa_per_nm": 9.0, "shear_modes_per_cm": [11.5, 11.5], "gap_between_outermost_nuclei_angstrom": 3.643, "nearest_atoms": "Te–Te", "nearest_distance_angstrom": 4.11, "work_of_separation_J_per_m2": 0.245, "rigid_pull_angstrom_and_J_per_m2": [[-0.3595, 0.036], [-0.1795, 0.0077], [0.0005, 0.0], [0.1805, 0.0056], [0.3605, 0.0192], [0.5405, 0.0369], [0.7205, 0.0562], [0.9005, 0.0756], [1.0805, 0.0939]], "one_layer_as_it_lies_in_the_joint": {"method": "HSE06 plus r²SCAN's spin–orbit shift", "band_gap_eV": 1.76}, "bilayer": {"method": "HSE06 plus r²SCAN's spin–orbit shift", "band_gap_eV": 1.65}}, "structure_before_relaxing": {"lattice_angstrom": [[7.0208, 0.0, 0.0], [-3.5104, 6.0802, 0.0], [0.0, 0.0, 25.92]], "symbols": ["Al", "Te", "Te", "Te", "Te", "Te", "Te", "Ge", "Al", "Ge", "Al", "Te", "Te", "Te", "Te", "Te", "Te", "Ge", "Al", "Ge"], "positions_angstrom": [[3.51, 2.027, 9.18], [-2.232, 3.866, 10.96], [4.464, 0.0, 10.96], [1.278, 2.214, 10.96], [2.557, 0.0, 7.401], [-1.278, 2.214, 7.401], [2.232, 3.866, 7.401], [0.0, 0.0, 10.381], [0.0, 4.053, 9.18], [0.0, 0.0, 7.979], [3.51, 2.027, 16.74], [-2.232, 3.866, 18.519], [4.464, 0.0, 18.519], [1.278, 2.214, 18.519], [2.557, 0.0, 14.96], [-1.278, 2.214, 14.96], [2.232, 3.866, 14.96], [0.0, 0.0, 17.941], [0.0, 4.053, 16.74], [0.0, 0.0, 15.539]], "layer": [0, 0, 0, 0, 0, 0, 0, 0, 0, 0, 1, 1, 1, 1, 1, 1, 1, 1, 1, 1]}, "structure": {"lattice_angstrom": [[6.9308, 0.0, 0.0], [-3.4654, 6.0023, 0.0], [0.0, 0.0, 25.92]], "symbols": ["Al", "Te", "Te", "Te", "Te", "Te", "Te", "Ge", "Al", "Ge", "Al", "Te", "Te", "Te", "Te", "Te", "Te", "Ge", "Al", "Ge"], "positions_angstrom": [[3.465, 2.001, 9.368], [-2.21, 3.829, 11.138], [4.421, 0.0, 11.138], [1.255, 2.174, 11.138], [2.519, 0.0, 7.601], [-1.259, 2.181, 7.601], [2.206, 3.821, 7.601], [0.0, 0.0, 10.555], [0.0, 4.002, 9.368], [0.0, 0.0, 8.171], [3.465, 2.001, 16.551], [-2.206, 3.821, 18.318], [4.412, 0.0, 18.318], [1.259, 2.181, 18.318], [2.51, 0.0, 14.781], [-1.255, 2.174, 14.781], [2.21, 3.829, 14.781], [0.0, 0.0, 17.748], [0.0, 4.002, 16.551], [0.0, 0.0, 15.364]], "layer": [0, 0, 0, 0, 0, 0, 0, 0, 0, 0, 1, 1, 1, 1, 1, 1, 1, 1, 1, 1]}, "run_times": ["r²SCAN+rVV10 relaxation of the lattice in the DFT code, 2 runs (20 atoms): 263 to 322 s each on 16 vCPUs (Intel Xeon).", "r²SCAN+rVV10 relaxation, 3 runs (10 to 20 atoms): 16 to 37 s each on 16 vCPUs (AMD EPYC, Intel Xeon).", "r²SCAN+rVV10 single points, 9 runs (20 atoms): 126 to 1,310 s each on 16 vCPUs (AMD EPYC, Intel Xeon).", "r²SCAN+rVV10 band edges, 4 runs (10 to 20 atoms): 12 to 17 s each on 16 vCPUs (AMD EPYC, Intel Xeon).", "r²SCAN spin–orbit band edges (10 atoms): 117 s on 16 vCPUs (Intel Xeon).", "HSE06 band edges, 2 runs (10 to 20 atoms): 41 to 349 s each on 16 vCPUs (AMD EPYC, Intel Xeon).", "r²SCAN spin–orbit band edges (20 atoms): 260 s on 60 vCPUs (AMD EPYC)."]}